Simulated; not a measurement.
{"material": "amorphous SiO₂/largely crystalline HfO₂ with an oxide layer of Lu", "family": "dipole layers between amorphous silica and largely crystalline hafnia", "design": {"dopant": "Lu", "codopant": null, "share": 50}, "added_cations_1e14_per_cm2": {"Lu": 7.26}, "method": "Learned potentials made this structure. NEP89 quenched the two films, and PET-MAD relaxed them, and then, with every mass set to 25 u, melted the middle of the stack at 5000 K, held it at 3200 K for 4.5 ps, cooled it to 1400 K in 9 ps and then to 100 K, and relaxed it. r²SCAN at 500 eV (PAW, Γ point, dipole correction) then relaxed it for up to 12 steps, towards 0.12 eV/Å. Atoms tagged 0 stayed where the potentials put them, and those tagged 2 moved as one body. The undoped stacks' and crystalline oxides' values were calculated beforehand in the DFT code, with the same PAW files. A threshold shift is the vacuum step of a blank, which is the same stack with a layer of HfO₂, less this stack's.", "check_against_measurements": "This method missed its check: for six elements, differences between mean shifts were 0.32 V off, where 0.25 was allowed and predicting no change gives 0.44. That supports a large change's direction, and not its size. The other quantities are unchecked. No measured shift was compared for Lu.", "limits": "There is no silicon channel, gate metal or fixed charge, and the layer was put at the interface by hand. The potentials have no explicit long-range electrostatics. PET-MAD's energies favour large dipoles more than r²SCAN's do, so it probably exaggerates differences between layers. The slab's free faces can set its gap. The melt's height is fixed by an assumed volume for each oxide, which the added thickness mostly repeats.", "note": "This is one small glass. Its step scatters from glass to glass by 0.6 to 1.2 V, depending on the layer, so only the mean of many is a prediction. A state's shares are as the DFT code divides it among the atoms, and another division would give other shares.", "zero_of_the_shifts": "The blank only adds HfO₂ to HfO₂, which should shift nothing, yet its vacuum step lies 0.26 ± 0.05 V from that of the stack with no layer, for an unknown cause. So the zero of these shifts is unsure by about that much, and those from the blank were mostly more negative than the measured ones. This layer's mean shift is negative from the blank and positive from the stack with no layer, so the calculation doesn't show which way it moves a threshold.", "threshold_shift_of_all_cells_V": {"mean": -0.252, "standard_error": 0.076, "cells": 128, "mean_from_the_stack_with_no_layer": 0.013}, "r2SCAN": {"vacuum_step_hafnia_less_silica_eV": -2.001, "slab_gap_eV": 3.539, "highest_filled_state_shares": {"O": 0.94, "Si": 0.04, "Hf": 0.0, "Lu": 0.01}, "lowest_empty_state_shares": {"O": 0.4, "Si": 0.0, "Hf": 0.6, "Lu": 0.0}, "threshold_shift_V": 0.735, "largest_force_left_eV_per_angstrom": 0.127, "dopants": {"Lu": {"effective_coordination_number": 5.08, "oxygen_bond_angstrom": 2.198, "share_of_its_oxygens_on_Si": 0.56, "share_of_its_oxygens_on_Hf": 0.56}}, "Si_O_Si_bridges": 39, "oxygens_on_one_Si": 20, "O_O_bonds": 0}, "structure_from_the_learned_potentials": {"cell_angstrom": [10.5, 10.5, 29.0], "elements": "O O Si O O O O O O Si Si O Si Si Si O O O Si O O O Si O O O Si Si O O Si O O O Si O Si O O Si O O O O O Si O Si O Si Si O O Si Si Si O O O O O Si O O O O Si Si O O O O Hf O O Hf Hf O O Hf O O O Hf O O O O O O O O O Hf O O O Hf Hf O O Hf O Hf O O Hf O Hf O Hf O O O Hf O Hf Hf O O O O O Hf Hf O Hf Hf Hf Hf O O O O O O Hf O O O O Hf O O Lu O O O O Lu Lu O Lu O O O O O Lu Lu Lu O Lu O", "tags": "01111011100000101111101111100001011011100010001001100011011011101101010121122121111122211211222211222111122221212111122222112112111111221122222211111111111111111111", "positions_angstrom": [[4.499, 5.243, 8.051], [2.076, 2.695, 9.642], [6.588, 4.175, 11.39], [0.406, 10.143, 18.101], [9.252, 7.125, 10.654], [5.368, 9.921, 7.881], [8.021, 6.956, 14.517], [8.516, 0.929, 11.331], [0.656, 3.137, 14.255], [0.792, 3.009, 8.702], [7.914, 2.068, 6.427], [8.447, 5.785, 8.56], [2.76, 0.124, 5.687], [0.438, 2.083, 5.917], [7.896, 6.35, 9.975], [2.792, 8.955, 5.274], [2.665, 7.375, 13.923], [2.141, 10.321, 13.616], [1.356, 7.485, 14.889], [7.674, 5.489, 11.381], [8.343, 8.947, 12.485], [0.823, 3.657, 5.532], [10.176, 8.539, 10.371], [5.725, 1.076, 9.831], [6.369, 6.792, 9.568], [5.343, 4.562, 10.437], [2.414, 2.166, 11.127], [3.788, 9.513, 8.074], [1.086, 4.467, 7.983], [6.609, 2.054, 5.422], [2.963, 7.455, 6.104], [8.884, 9.435, 9.955], [4.731, 3.863, 5.797], [4.423, 1.331, 13.906], [4.948, 5.859, 9.54], [4.02, 1.155, 5.268], [1.571, 4.19, 13.33], [1.167, 1.202, 11.603], [4.069, 9.655, 12.127], [8.201, 5.135, 7.104], [9.337, 1.757, 5.674], [6.716, 5.608, 6.535], [9.181, 3.054, 12.467], [8.079, 3.522, 7.131], [2.84, 0.066, 7.306], [6.01, 0.874, 8.297], [7.481, 3.139, 10.51], [5.057, 2.26, 5.955], [9.622, 5.495, 6.333], [8.885, 2.473, 10.957], [4.81, 0.057, 10.808], [3.342, 8.028, 7.581], [1.396, 0.926, 5.227], [5.08, 5.308, 6.522], [7.913, 9.913, 11.247], [2.684, 3.608, 18.79], [7.493, 1.018, 7.618], [3.802, 1.377, 11.202], [6.135, 3.832, 12.868], [1.676, 6.366, 6.121], [3.784, 6.674, 10.255], [3.774, 10.372, 13.595], [9.988, 2.831, 9.762], [4.261, 6.503, 5.724], [3.74, 9.631, 9.74], [0.492, 9.201, 11.754], [0.707, 5.04, 6.471], [0.844, 0.041, 12.685], [0.707, 1.94, 7.499], [2.454, 3.41, 12.183], [5.08, 1.998, 7.568], [6.298, 9.778, 11.191], [9.063, 4.646, 22.234], [5.547, 10.468, 20.069], [6.909, 2.79, 18.717], [3.811, 2.059, 23.34], [7.311, 2.06, 23.342], [3.917, 7.701, 17.955], [5.56, 6.008, 23.715], [2.052, 8.731, 18.214], [2.089, 10.093, 20.092], [7.327, 7.917, 18.375], [5.937, 8.59, 16.403], [9.268, 8.772, 18.38], [0.307, 8.782, 21.958], [9.064, 3.204, 23.764], [3.811, 8.782, 21.955], [1.902, 2.177, 19.572], [9.168, 7.356, 19.899], [3.815, 6.06, 21.756], [7.405, 5.426, 17.798], [8.757, 8.584, 16.477], [7.305, 8.781, 21.957], [9.056, 9.894, 22.241], [7.309, 6.062, 21.756], [9.057, 0.76, 23.714], [2.041, 3.238, 17.32], [0.3, 6.133, 19.563], [5.559, 9.898, 22.244], [7.316, 3.532, 21.948], [2.06, 3.201, 23.758], [0.349, 0.895, 19.659], [2.016, 8.342, 16.175], [7.196, 6.986, 16.322], [0.602, 5.361, 12.799], [0.312, 6.062, 21.755], [5.564, 4.648, 22.233], [5.56, 0.763, 23.721], [0.308, 7.305, 23.344], [4.138, 2.74, 18.945], [3.81, 7.306, 23.344], [2.097, 7.326, 19.767], [9.055, 8.45, 23.769], [5.616, 5.048, 20.027], [9.26, 2.222, 14.266], [2.095, 4.682, 20.027], [7.306, 6.35, 19.719], [0.31, 2.059, 23.338], [2.059, 6.006, 23.711], [3.814, 3.53, 21.946], [2.059, 0.759, 23.711], [0.307, 0.811, 21.755], [0.348, 7.585, 18.096], [7.396, 1.095, 19.528], [7.306, 7.306, 23.345], [0.821, 6.094, 15.554], [0.854, 4.227, 16.124], [2.059, 9.893, 22.239], [5.54, 9.002, 18.432], [3.893, 6.341, 19.642], [5.506, 7.605, 19.959], [9.295, 2.015, 19.236], [7.808, 0.85, 14.828], [5.464, 2.718, 16.031], [3.817, 0.811, 21.757], [2.059, 8.449, 23.767], [3.667, 0.928, 19.651], [3.594, 4.993, 18.159], [7.307, 0.812, 21.758], [0.312, 3.531, 21.944], [5.556, 8.453, 23.773], [2.063, 4.645, 22.233], [9.06, 6.008, 23.713], [5.562, 3.206, 23.759], [4.092, 7.6, 15.637], [4.479, 9.556, 14.778], [0.107, 4.901, 17.97], [9.435, 3.282, 16.048], [1.011, 8.149, 9.626], [9.344, 6.592, 12.918], [8.804, 3.765, 18.172], [10.181, 0.464, 13.746], [5.51, 4.09, 17.676], [2.691, 4.426, 14.519], [3.786, 10.238, 18.051], [6.847, 0.13, 17.863], [0.061, 8.083, 14.104], [8.975, 4.877, 20.092], [4.603, 3.413, 14.231], [2.66, 8.132, 11.063], [5.889, 0.618, 15.776], [5.502, 5.926, 15.932], [8.828, 9.322, 14.528], [8.993, 10.136, 20.023]]}, "structure_after_r2SCAN": {"cell_angstrom": [10.5, 10.5, 29.0], "elements": "O O Si O O O O O O Si Si O Si Si Si O O O Si O O O Si O O O Si Si O O Si O O O Si O Si O O Si O O O O O Si O Si O Si Si O O Si Si Si O O O O O Si O O O O Si Si O O O O Hf O O Hf Hf O O Hf O O O Hf O O O O O O O O O Hf O O O Hf Hf O O Hf O Hf O O Hf O Hf O Hf O O O Hf O Hf Hf O O O O O Hf Hf O Hf Hf Hf Hf O O O O O O Hf O O O O Hf O O Lu O O O O Lu Lu O Lu O O O O O Lu Lu Lu O Lu O", "tags": "01111011100000101111101111100001011011100010001001100011011011101101010121122121111122211211222211222111122221212111122222112112111111221122222211111111111111111111", "positions_angstrom": [[4.499, 5.243, 8.051], [2.104, 2.699, 9.608], [6.551, 3.931, 11.206], [0.25, 9.632, 17.614], [9.134, 6.997, 10.755], [5.368, 9.921, 7.881], [7.995, 6.089, 14.19], [8.528, 0.818, 11.06], [0.651, 2.876, 13.901], [0.792, 3.009, 8.702], [7.914, 2.068, 6.427], [8.447, 5.785, 8.56], [2.76, 0.124, 5.687], [0.438, 2.083, 5.917], [7.831, 6.262, 9.968], [2.792, 8.955, 5.274], [2.508, 7.098, 13.387], [2.204, 10.076, 13.186], [1.18, 7.086, 14.374], [7.631, 5.237, 11.25], [8.099, 9.011, 12.293], [0.823, 3.657, 5.532], [10.149, 8.31, 10.332], [5.61, 1.113, 9.824], [6.313, 6.688, 9.589], [5.264, 4.416, 10.389], [2.476, 2.047, 11.026], [3.788, 9.513, 8.074], [1.086, 4.467, 7.983], [6.609, 2.054, 5.422], [2.963, 7.455, 6.104], [8.932, 9.211, 9.743], [4.731, 3.863, 5.797], [4.459, 1.149, 13.761], [4.912, 5.764, 9.551], [4.02, 1.155, 5.268], [1.688, 3.926, 13.107], [1.087, 1.297, 11.518], [4.421, 9.453, 12.058], [8.201, 5.135, 7.104], [9.337, 1.757, 5.674], [6.716, 5.608, 6.535], [9.061, 3.034, 12.243], [8.079, 3.522, 7.131], [2.84, 0.066, 7.306], [6.01, 0.874, 8.297], [7.429, 2.988, 10.215], [5.057, 2.26, 5.955], [9.622, 5.495, 6.333], [8.829, 2.382, 10.737], [4.837, -0.137, 10.656], [3.342, 8.028, 7.581], [1.396, 0.926, 5.227], [5.08, 5.308, 6.522], [7.89, 9.795, 10.915], [2.496, 3.059, 18.383], [7.493, 1.018, 7.618], [3.67, 1.03, 11.136], [6.219, 3.454, 12.679], [1.676, 6.366, 6.121], [3.766, 6.535, 10.314], [3.82, 10.214, 13.384], [9.978, 2.831, 9.671], [4.261, 6.503, 5.724], [3.693, 9.483, 9.707], [0.405, 9.251, 11.51], [0.707, 5.04, 6.471], [0.851, -0.001, 12.435], [0.707, 1.94, 7.499], [2.792, 3.182, 12.162], [5.08, 1.998, 7.568], [6.347, 9.557, 10.55], [8.893, 4.109, 21.782], [5.391, 9.914, 19.615], [6.783, 2.281, 18.467], [3.641, 1.522, 22.887], [7.141, 1.523, 22.889], [3.732, 7.158, 17.454], [5.39, 5.471, 23.262], [1.894, 8.225, 17.748], [1.913, 9.552, 19.638], [7.181, 7.424, 17.941], [5.806, 7.978, 15.94], [9.107, 8.26, 17.879], [0.137, 8.245, 21.506], [8.894, 2.667, 23.311], [3.641, 8.244, 21.503], [1.742, 1.632, 19.17], [9.003, 6.864, 19.448], [3.645, 5.523, 21.304], [7.199, 4.91, 17.384], [8.575, 8.063, 15.983], [7.136, 8.243, 21.504], [8.886, 9.357, 21.789], [7.139, 5.525, 21.304], [8.887, 0.223, 23.261], [1.84, 2.693, 16.928], [0.136, 5.667, 19.143], [5.389, 9.361, 21.792], [7.146, 2.994, 21.495], [1.89, 2.664, 23.305], [0.191, 0.353, 19.195], [1.839, 7.855, 15.69], [7.049, 6.379, 15.829], [0.829, 4.988, 12.302], [0.142, 5.525, 21.302], [5.394, 4.111, 21.78], [5.39, 0.226, 23.268], [0.138, 6.768, 22.892], [3.96, 2.202, 18.558], [3.64, 6.769, 22.892], [1.937, 6.825, 19.324], [8.885, 7.913, 23.316], [5.441, 4.54, 19.603], [9.185, 1.977, 13.942], [1.919, 4.15, 19.599], [7.149, 5.878, 19.28], [0.14, 1.521, 22.886], [1.889, 5.469, 23.258], [3.644, 2.993, 21.494], [1.89, 0.222, 23.259], [0.137, 0.274, 21.302], [0.191, 7.086, 17.64], [7.262, 0.529, 19.106], [7.136, 6.768, 22.893], [0.537, 5.695, 14.948], [0.784, 3.876, 15.769], [1.889, 9.356, 21.787], [5.381, 8.464, 17.918], [3.706, 5.831, 19.187], [5.321, 7.084, 19.467], [9.16, 1.444, 18.668], [7.814, 0.591, 14.528], [5.564, 2.399, 15.764], [3.647, 0.274, 21.304], [1.889, 7.912, 23.314], [3.507, 0.37, 19.214], [3.407, 4.452, 17.737], [7.137, 0.274, 21.305], [0.142, 2.994, 21.492], [5.386, 7.916, 23.321], [1.893, 4.108, 21.78], [8.89, 5.471, 23.26], [5.392, 2.669, 23.307], [3.959, 7.195, 15.139], [4.287, 9.334, 14.643], [-0.037, 4.474, 17.563], [9.359, 2.958, 15.671], [0.975, 7.705, 9.734], [9.395, 5.785, 12.691], [8.668, 3.275, 17.76], [10.25, 0.273, 13.599], [5.382, 3.552, 17.485], [2.623, 4.239, 14.436], [3.609, 9.695, 17.624], [6.7, -0.376, 17.418], [-0.088, 7.68, 13.561], [8.818, 4.372, 19.655], [4.675, 3.366, 14.084], [2.61, 7.914, 11.154], [5.876, 0.359, 15.397], [5.309, 5.392, 15.272], [8.888, 9.096, 14.158], [8.855, 9.605, 19.578]]}, "run_times": ["melt and quench of 2 cells with the learned potential PET-MAD, 64 runs (164 atoms): 2,737 to 4,659 s each on 4 vCPUs (AMD EPYC, Intel Xeon).", "r²SCAN relaxation, 128 runs (164 atoms): 130 to 1,307 s each on 16 vCPUs (AMD EPYC, Intel Xeon).", "HSE06 single point, 4 runs (164 atoms): 473 to 563 s each on 16 vCPUs (AMD EPYC)."]}